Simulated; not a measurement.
{"formula": "C21H36O8", "space_group": "P1", "property": "refractive index and optical absorption", "method": {"name": "r²SCAN+rVV10 by independent particles, moved to HSE06's gap, without excitons, local fields, phonons or spin–orbit coupling", "program": "dft", "known_error": "In our tests on three crystals of molecules or rare-gas atoms the refractive index was 6 to 9% too high, partly because their relaxed cells are denser than the measured ones."}, "notes": ["The onsets rest on HSE06's gap, which is too narrow in such crystals, and leave out excitons, which lower a real edge and so take back much of that error, or reverse it. In our two tests, that gap lay 0.3 and 0.4 eV above the measured edge of absorption.", "Coordinates of k are in the reciprocal axes of the conventional cell.", "The remaining notes are on the crystal's structure and ground state.", "In a crystal of molecules, the gap in r²SCAN+rVV10 was typically 35 to 45% narrower than by G₀W₀ in our tests."], "structure": {"cell": {"a": 6.306, "b": 8.184, "c": 10.622, "alpha": 107.97, "beta": 95.55, "gamma": 93.09}, "sites": [["C", "1a", 0, 0, 0], ["C", "1a", 0.0022, 0.7631, 0.1106], ["C", "1a", 0.0445, 0.2588, 0.2679], ["C", "1a", 0.079, 0.3112, 0.1459], ["C", "1a", 0.0915, 0.5242, 0.4454], ["C", "1a", 0.0994, 0.0753, 0.2577], ["C", "1a", 0.2228, 0.98, 0.9533], ["C", "1a", 0.2414, 0.6365, 0.5615], ["C", "1a", 0.34, 0.0595, 0.2701], ["C", "1a", 0.4558, 0.4969, 0.9349], ["C", "1a", 0.5991, 0.6219, 0.1753], ["C", "1a", 0.6061, 0.6407, 0.0369], ["C", "1a", 0.6753, 0.3466, 0.5617], ["C", "1a", 0.6943, 0.9543, 0.7017], ["C", "1a", 0.7236, 0.9297, 0.5601], ["C", "1a", 0.8133, 0.4365, 0.6886], ["C", "1a", 0.8352, 0.8763, 0.891], ["C", "1a", 0.838, 0.6412, 0.0006], ["C", "1a", 0.8725, 0.6892, 0.8752], ["C", "1a", 0.9462, 0.187, 0.0222], ["C", "1a", 0.9718, 0.9526, 0.1284], ["H", "1a", 0.0374, 0.6685, 0.8556], ["H", "1a", 0.0332, 0.4423, 0.1624], ["H", "1a", 0.1142, 0.067, 0.443], ["H", "1a", 0.1624, 0.7346, 0.0836], ["H", "1a", 0.1553, 0.2233, 0.6641], ["H", "1a", 0.1653, 0.7503, 0.6131], ["H", "1a", 0.213, -0.0293, 0.8485], ["H", "1a", 0.2492, 0.315, 0.1339], ["H", "1a", 0.2927, 0.8656, 0.9644], ["H", "1a", 0.3862, 0.6755, 0.5255], ["H", "1a", 0.3354, 0.0908, 0.0066], ["H", "1a", 0.3342, 0.0965, 0.6696], ["H", "1a", 0.3012, 0.4859, 0.9714], ["H", "1a", 0.3727, 0.9253, 0.2525], ["H", "1a", 0.2899, 0.565, 0.6293], ["H", "1a", 0.4209, 0.1093, 0.2017], ["H", "1a", 0.4093, 0.1334, 0.3709], ["H", "1a", 0.4334, 0.6134, 0.1966], ["H", "1a", 0.4255, 0.5183, 0.8388], ["H", "1a", 0.5227, 0.372, 0.9179], ["H", "1a", 0.6268, 0.4378, 0.5108], ["H", "1a", 0.5452, 0.7647, 0.0399], ["H", "1a", 0.5852, 0.966, 0.509], ["H", "1a", 0.5302, 0.2871, 0.5844], ["H", "1a", 0.6678, 0.5042, 0.1814], ["H", "1a", 0.6866, 0.7296, 0.2545], ["H", "1a", 0.6731, 0.9036, 0.9137], ["H", "1a", 0.8664, 0.0084, 0.5563], ["H", "1a", 0.7605, 0.2474, 0.4979], ["H", "1a", 0.7756, 0.1952, 0.0337], ["H", "1a", 0.8042, 0.9712, 0.146], ["H", "1a", 0.7551, 0.7966, 0.5105], ["H", "1a", 0.8838, 0.5093, 0.9825], ["H", "1a", 0.8766, 0.2666, 0.2856], ["H", "1a", 0.9724, 0.2245, 0.934], ["H", "1a", 0.9928, 0.7392, 0.2054], ["O", "1a", 0.0123, 0.0287, 0.3621], ["O", "1a", 0.1736, 0.3759, 0.3846], ["O", "1a", 0.24, 0.1386, 0.6103], ["O", "1a", 0.5444, 1.0167, 0.7579], ["O", "1a", 0.739, 0.5847, 0.7559], ["O", "1a", 0.8573, 0.8982, 0.7629], ["O", "1a", 0.9176, 0.5606, 0.4087], ["O", "1a", 0.9746, 0.3848, 0.7306]], "relaxed_in": "r²SCAN+rVV10", "starting_structure": "a measured one from the Crystallography Open Database"}, "values": {"refractive_index_at_long_wavelengths": 1.58, "electronic_permittivity": 2.49, "refractive_index_at_589_nm": 1.59, "refractive_index_at_589_nm_by_polarisation": {"at 39° from b": 1.55, "at 37° from c": 1.59, "at 32° from a": 1.63}, "birefringence_at_long_wavelengths": 0.071, "birefringence_at_589_nm": 0.074, "abbe_number": 69, "onset_of_direct_absorption_at_1_per_μm_eV": 6.61, "onset_above_band_gap_eV": 0.25, "onset_of_direct_absorption_at_10_per_μm_eV": 7.54, "direct_absorption_at_589_nm_per_μm": 0, "efficiency_of_an_ideal_solar_cell_0.5_μm_thick_by_direct_absorption_percent": 0.0}, "ground_state": {"method": "r²SCAN+rVV10", "program": "dft", "energy_above_hull_meV_per_atom": 114, "magnetic_order": "none"}, "notes_on_the_results": {"notes": ["Every transition is moved up by 1.28 eV, which makes the least direct gap 6.37 eV, as in HSE06. That is also its band gap, to within 0.02 eV.", "The transition across r²SCAN+rVV10's least direct gap, at a point near k = (0.49, 0.11, −0.35), is weak: its Kane energy 2|p|²/m is 0.01 eV, as a mean over polarisations. The first transition at that point whose mean Kane energy is 1 eV or more lies 2.86 eV higher.", "Some polarisation reaches 1 per μm at 6.60 eV, and each has done so by 7.05 eV. But they don't all reach it at once until 7.31 eV.", "Up to 13 eV, the mean ε₂, smoothed by 0.1 eV, has peaks of 0.72 at 7.7 eV, 0.77 at 8.2 eV and 0.88 at 8.7 eV.", "The remaining notes are on the crystal's structure and ground state.", "Its volume ends 8% smaller than in the measured structure from which it began. The calculation leaves out thermal and zero-point expansion."]}, "run_times": {"this_property": ["HSE06 single point with band energies (65 atoms, 12 k-points, bands at 8 k-points): 72 s on 16 vCPUs (Intel Xeon).", "r²SCAN+rVV10 single point with independent-particle optics (65 atoms, 36 k-points, 18-point k-mesh for the optics, 223 bands, k·p interpolation between the k-points): 58 s on 16 vCPUs (Intel Xeon).", "r²SCAN+rVV10 single point with independent-particle optics (65 atoms, 36 k-points, 1 k-point for the optics, 98 empty bands): 42 s on 16 vCPUs (AMD EPYC).", "Together these used 46 vCPU-minutes."]}}